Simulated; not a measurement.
{"formula": "Nb2Mo2AlC3", "space_group": "P6_3/mmc", "property": "relaxed structure and formation energy", "method": {"name": "r²SCAN", "program": "dft", "known_error": "On alloys and other crystals with few anions or none in our tests, it missed measured formation enthalpies by 0.05 eV per atom and volumes by 1.5% on average. Its competing phases and elements may have used any of our builds. Put on one zero, their energies agreed within 0.13 meV per atom in nine of ten, but about one magnetic run in fifty ended in another state."}, "notes": ["A learned potential took the relaxation's first steps, and DFT finished it. No distortion of lower symmetry was looked for, except any that an order of spins or orbitals brings, so the crystal may be unstable against one.", "The hull is built from a list of measured and predicted phases of these elements, in the same method. Most of those were relaxed by a learned potential and then loosely by DFT, which in a few left the potential's cell as it was.", "In our tests the cohesive energies of 22 transition metals missed by 0.4 eV per atom on average, and a compound carries its elements' errors in proportion.", "The states at the Fermi level are averaged over about 0.1 eV.", "A label such as C1 counts that element's sites, in the structure's order.", "The formation energy is relative to bcc Nb, bcc Mo, fcc Al and graphite.", "Our list of phases has no other structure of this formula, so none was compared."], "structure": {"cell": {"a": 3.12, "c": 23.67}, "sites": [["Nb", "4f", "1/3", "2/3", 0.0571], ["Mo", "4e", 0, 0, 0.1565], ["Al", "2c", "1/3", "2/3", 0.25], ["C", "2a", 0, 0, 0], ["C", "4f", "1/3", "2/3", 0.6122]], "relaxed_in": "r²SCAN", "before_relaxation": {"source": "a calculated one, made by putting other elements into a structure from the Materials Project or the Crystallography Open Database and relaxing it with the learned potential PET-OMat", "space_group": "P6_3/mmc", "cell": {"a": 3.132, "c": 23.656}, "sites": [["Nb", "4f", "1/3", "2/3", 0.0574], ["Mo", "4e", 0, 0, 0.1578], ["Al", "2c", "1/3", "2/3", 0.25], ["C", "2a", 0, 0, 0], ["C", "4f", "1/3", "2/3", 0.6131]]}}, "values": {"formation_energy_eV_per_atom": -0.417, "energy_above_hull_meV_per_atom": 29, "cohesive_energy_eV_per_atom": 6.74, "band_gap_eV": 0.0, "states_at_fermi_level_per_eV_per_atom": 0.48, "unenhanced_sommerfeld_coefficient_mJ_per_K2_per_mol_of_atoms": 1.14, "density_g_per_cm3": 7.33, "volume_Å3_per_atom": 12.47, "magnetic_order": "none", "dimensions_of_bonding": 3, "is_polar": false, "nearest_neighbours_Å": {"Mo–C": 2.08, "Nb–C": 2.22, "Mo–Al": 2.85}, "neighbours": {"Nb": "6 C (3 at 2.22 and 3 at 2.25 Å), 3 Mo at 2.96 Å and 9 Nb (6 at 3.12 and 3 at 3.25 Å) [NbC₆ octahedron]", "Mo": "3 C at 2.08 Å, 3 Al at 2.85 Å, 3 Nb at 2.96 Å and 6 Mo at 3.12 Å", "Al": "6 Mo at 2.85 Å and 6 Al at 3.12 Å [anticuboctahedron]", "C1": "6 Nb at 2.25 Å", "C2": "3 Mo at 2.08 Å and 3 Nb at 2.22 Å"}, "lowest_mixture_of_other_formulas": [{"formula": "Nb6C5", "space_group": "P3_112", "share_of_atoms": 0.458, "formation_energy_eV_per_atom": -0.702, "structure_is_by_analogy": true}, {"formula": "MoC", "space_group": "P-6m2", "share_of_atoms": 0.333, "formation_energy_eV_per_atom": -0.159, "structure_is_from": "the Materials Project"}, {"formula": "Mo3Al8", "space_group": "C2/m", "share_of_atoms": 0.153, "formation_energy_eV_per_atom": -0.372, "structure_is_from": "the Materials Project"}, {"formula": "Mo3Al", "space_group": "Pm-3n", "share_of_atoms": 0.056, "formation_energy_eV_per_atom": -0.257, "structure_is_from": "the Materials Project"}], "energy_above_that_mixture_meV_per_atom": 29}, "notes_on_the_results": {"notes": ["Through its 6 C, Nb shares edges with 9 Nb and 3 Mo, and corners with 3 Nb (Nb–C–Nb 180°) and 3 Mo. Through its 3 C, Mo shares edges with 3 Nb, and corners with 3 Nb and 6 Mo (Mo–C–Mo 97°). That count leaves out Al.", "No lower state came from starting with parallel or opposed spins."]}, "run_times": {"relaxation_and_ground_state": ["The learned potential PET-MAD, first guess at the structure, which DFT may not use (16 atoms): 24 s on 4 vCPUs (AMD EPYC).", "r²SCAN single point, 11 runs: from 7 s (16 atoms, 242 k-points, light settings) to 64 s (32 atoms, 144 k-points, spin-polarised, light settings) on 4 vCPUs, summing to 4.8 min.", "r²SCAN single point (32 atoms, 144 k-points, spin-polarised, light settings): 31 s on 16 vCPUs (AMD EPYC).", "r²SCAN relaxation (16 atoms, 288 k-points, 6 steps): 15 s on 4 vCPUs (AMD EPYC).", "r²SCAN single point with band energies (16 atoms, 338 k-points, bands at 116 k-points): 21 s on 4 vCPUs (AMD EPYC 9R45).", "Together these used 32 vCPU-minutes."]}}